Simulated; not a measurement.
{"formula": "C34H32N2O4", "space_group": "P-1", "property": "relaxed structure and formation energy", "method": {"name": "r²SCAN+rVV10", "program": "dft", "known_error": "On molecular and organic crystals with hydrogen in our tests, none with a Hubbard U, it put 14 formation energies 0.1 eV per atom below their measured enthalpies, and made volumes 5% too small, on average. Its competing phases and elements may have used any of our builds. Put on one zero, their energies agreed within 0.13 meV per atom in nine of ten, but about one magnetic run in fifty ended in another state."}, "notes": ["The hull is built from a list of measured and predicted phases of these elements, in the same method. Most of those were relaxed by a learned potential and then loosely by DFT, which in a few left the potential's cell as it was.", "The formation energy leaves out zero-point energy, which matters with so much hydrogen, and in our tests those of compounds rich in N–H bonds lay 0.06 to 0.19 eV per atom below their measured enthalpies.", "The cohesive energy is relative to free atoms, and not to free molecules.", "An organic compound can lie far above the hull and still keep, since its bonds change only over high barriers.", "The groups are judged by their atoms' distances, and leave out bonds to metals.", "A label such as C1 counts that element's sites, in the structure's order.", "The formation energy is relative to graphite, H₂ molecules, O₂ molecules and N₂ molecules.", "Our list of phases has no other structure of this formula, so none was compared."], "caution": "Some of these results are doubtful; see the notes after them.", "values": {"formation_energy_eV_per_atom": -0.166, "energy_above_hull_meV_per_atom": 135, "cohesive_energy_eV_per_atom": 5.14, "band_gap_eV": 1.97, "gap_is_direct": true, "least_direct_gap_eV": 1.97, "density_g_per_cm3": 1.39, "volume_Å3_per_atom": 8.81, "magnetic_order": "none", "covalent_groups_of_non_metals_per_formula_unit": {"C15H9O2": 2, "C4H14N2": 1}, "dimensions_of_bonding": 0, "is_polar": false, "nearest_neighbours_Å": {"H–N": 1.03, "C–H": 1.08, "C–O": 1.25, "C–C": 1.36}, "neighbours": {"C1, C4, C5, C6, C7, C12, C14, C15 and C17": "1 H at 1.08 to 1.09 Å and 2 C at 1.36 to 1.42 Å (C–C–C 120 to 121°)", "C2, C3, C8, C9 and C11": "3 C at 1.39 to 1.51 Å", "C10": "2 O at 1.25 and 1.27 Å (123° apart) and 1 C at 1.51 Å", "C13": "2 H at 1.09 Å (108° apart), 1 N at 1.49 Å and 1 C at 1.52 Å (N–C–C 110°)", "C16": "2 H at 1.10 Å (107° apart) and 2 C at 1.52 Å (C–C–C 112°)", "H1, H2, H3, H4, H7, H8, H9, H10, H12, H13, H14, H15 and H16": "1 C at 1.08 to 1.10 Å", "H5": "1 N at 1.03 Å, facing 1 O at 1.78 Å (N–H···O 153°)", "H6 and H11": "1 N at 1.04 to 1.05 Å, facing 1 O at 1.72 to 1.73 Å (N–H···O 170 to 174°)", "O1 and O2": "1 C at 1.25 to 1.27 Å", "N": "3 H (1 at 1.03, 1 at 1.04 and 1 at 1.05 Å) and 1 C at 1.49 Å"}, "lowest_mixture_of_other_formulas": [{"formula": "C", "share_of_atoms": 0.41}, {"formula": "CH4", "space_group": "I-43m", "share_of_atoms": 0.312, "formation_energy_eV_per_atom": -0.258, "structure_is_from": "the Materials Project"}, {"formula": "NH3·H2O", "space_group": "Pbca", "share_of_atoms": 0.194, "formation_energy_eV_per_atom": -0.675}, {"formula": "H2O", "space_group": "R-3", "share_of_atoms": 0.083, "formation_energy_eV_per_atom": -1.067, "structure_is_from": "the Materials Project"}], "energy_above_that_mixture_meV_per_atom": 135}, "structure": {"cell": {"a": 7.09, "b": 8.676, "c": 11.644, "alpha": 71.6, "beta": 79.74, "gamma": 69.32}, "sites": [["C", "2i", 0.0184, 0.4296, 0.1617], ["C", "2i", 0.0248, 0.695, 0.6186], ["C", "2i", 0.0663, 0.5468, 0.7222], ["C", "2i", 0.0998, 0.144, 0.3639], ["C", "2i", 0.1098, 0.6786, 0.504], ["C", "2i", 0.1341, 0.2713, 0.1485], ["C", "2i", 0.1764, 0.1261, 0.2508], ["C", "2i", 0.192, 0.3875, 0.706], ["C", "2i", 0.2399, 0.5227, 0.4877], ["C", "2i", 0.2377, 0.232, 0.8139], ["C", "2i", 0.2822, 0.3733, 0.5904], ["C", "2i", 0.3353, 0.5089, 0.3716], ["C", "2i", 0.3541, 0.7431, 0.9573], ["C", "2i", 0.4143, 0.2161, 0.5697], ["C", "2i", 0.4652, 0.3563, 0.3564], ["C", "2i", 0.4588, 0.5659, 0.0361], ["C", "2i", 0.503, 0.2086, 0.4564], ["H", "2i", 0.009, 0.4597, 0.9168], ["H", "2i", 0.0765, 0.7901, 0.4258], ["H", "2i", 0.1335, 0.0345, 0.443], ["H", "2i", 0.1957, 0.2556, 0.059], ["H", "2i", 0.1557, 0.8355, 0.0919], ["H", "2i", 0.2097, 0.9909, 0.9748], ["H", "2i", 0.2729, 0.0024, 0.2395], ["H", "2i", 0.228, 0.743, 0.9152], ["H", "2i", 0.305, 0.624, 0.296], ["H", "2i", 0.3506, 0.5272, 0.1096], ["H", "2i", 0.3848, 0.8645, 0.0775], ["H", "2i", 0.3952, 0.9121, 0.5574], ["H", "2i", 0.4184, 0.4287, 0.9214], ["H", "2i", 0.4472, 0.102, 0.6456], ["H", "2i", 0.4582, 0.791, 0.8857], ["H", "2i", 0.4583, 0.6529, 0.7315], ["O", "2i", 0.0931, 0.1776, 0.8699], ["O", "2i", 0.4163, 0.1629, 0.8437], ["N", "2i", 0.2709, 0.867, 0.0316]], "relaxed_in": "r²SCAN+rVV10", "before_relaxation": {"source": "a measured one from the Crystallography Open Database", "space_group": "P-1", "cell": {"a": 7.113, "b": 8.983, "c": 12.204, "alpha": 68.67, "beta": 75.36, "gamma": 67.27}, "sites": [["C", "2i", 0.0018, 0.4244, 0.16], ["C", "2i", 0.0271, 0.6947, 0.6255], ["C", "2i", 0.0737, 0.5501, 0.7268], ["C", "2i", 0.0959, 0.1458, 0.357], ["C", "2i", 0.1058, 0.6765, 0.5135], ["C", "2i", 0.1139, 0.269, 0.148], ["C", "2i", 0.1631, 0.1274, 0.2481], ["C", "2i", 0.1946, 0.391, 0.7117], ["C", "2i", 0.2327, 0.5218, 0.497], ["C", "2i", 0.2419, 0.2383, 0.8183], ["C", "2i", 0.2775, 0.3755, 0.5979], ["C", "2i", 0.3235, 0.5055, 0.3827], ["C", "2i", 0.3612, 0.7405, 0.9601], ["C", "2i", 0.4075, 0.2193, 0.5774], ["C", "2i", 0.4501, 0.3555, 0.3681], ["C", "2i", 0.4572, 0.5624, 0.0354], ["C", "2i", 0.4918, 0.2107, 0.4667], ["H", "2i", 0.0263, 0.4834, 0.9076], ["H", "2i", 0.0727, 0.7704, 0.4475], ["H", "2i", 0.1307, 0.0518, 0.4228], ["H", "2i", 0.1588, 0.2559, 0.0725], ["H", "2i", 0.1719, 0.8371, 0.0834], ["H", "2i", 0.2334, 0.9654, 0.9831], ["H", "2i", 0.2418, 0.0215, 0.2389], ["H", "2i", 0.2518, 0.7438, 0.9243], ["H", "2i", 0.2954, 0.6, 0.3165], ["H", "2i", 0.3547, 0.5292, 0.0993], ["H", "2i", 0.3743, 0.8509, 0.069], ["H", "2i", 0.4214, 0.8924, 0.5445], ["H", "2i", 0.4329, 0.4407, 0.9293], ["H", "2i", 0.4349, 0.1214, 0.6413], ["H", "2i", 0.4639, 0.7745, 0.8967], ["H", "2i", 0.49, 0.6523, 0.7076], ["O", "2i", 0.1053, 0.1724, 0.8694], ["O", "2i", 0.4129, 0.1849, 0.8508], ["N", "2i", 0.2768, 0.8604, 0.031]]}}, "measured": ["Measured at 298 K: a = 7.113 Å, b = 8.983 Å, c = 12.204 Å, α = 68.67°, β = 75.36° and γ = 67.27° (Das et al., Crystal Growth & Design, 2012; COD 4507012). The relaxed volume is 4.5% smaller. In the measured cell, the relaxed fractional coordinates put every atom but H within 0.24 Å of its measured place, and every H within 0.33 Å. A measured place of H is often rough, above all where it was found with X-rays, which hardly see H and put it too near the atom that it is bonded to."], "notes_on_the_results": {"notes": ["DFT reaches this structure both by itself and after a learned potential has taken the relaxation's first steps. No distortion of lower symmetry was looked for, except any that an order of spins or orbitals brings, so the crystal may be unstable against one.", "The strongest bonds, judged by their lengths, form separate C₁₅H₉O₂ and C₄H₁₄N₂ groups, and the shortest contact between those is H–O at 1.72 Å. Between atoms other than H it is O–N at 2.74 Å.", "No moments survive from a start with parallel spins.", "The band gap is direct, at the zone-boundary point k = (0.5, 0, 0). Here k is in the reciprocal axes of the conventional cell.", "In our tests on crystals of molecules, so narrow a gap in r²SCAN+rVV10 was typically 25 to 40% narrower than HSE06's, which may itself be too narrow."]}, "run_times": {"relaxation_and_ground_state": ["The learned potential PET-MAD, first guess at the structure, which DFT may not use (72 atoms): 37 s on 4 vCPUs (Intel Xeon).", "r²SCAN+rVV10 single point, 2 runs (72 atoms, 18 k-points, spin-polarised): 15 to 16 s each on 16 vCPUs (AMD EPYC).", "r²SCAN+rVV10 relaxation, 5 runs (72 atoms): from 13 s (18 k-points, 2 steps) to 33 s (18 k-points, 14 steps) on 16 vCPUs (AMD EPYC), summing to 1.9 min.", "r²SCAN+rVV10 single point with band energies, 2 runs (72 atoms, 18 k-points): 15 s (bands at 38 k-points) and 37 s (bands at 95 k-points) on 16 vCPUs (AMD EPYC).", "Together these used 55 vCPU-minutes."]}}